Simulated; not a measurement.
{"formula": "Y2SnF8", "space_group": "C2/m", "property": "Seebeck coefficient against doping and temperature", "of": {"carriers": "electrons"}, "method": {"name": "Boltzmann equation at a constant relaxation time, on r²SCAN's bands with spin–orbit coupling", "program": "The DFT code and BoltzTraP2 26.3.1", "known_error": "In our only tests with gaps over 1 eV in r²SCAN, on three oxides and TiCoSb, whose gaps reach 2.2 eV, it fell short of all 14 measured coefficients, typically by a third."}, "notes": ["BoltzTraP2 interpolated the bands from 174 k-points that symmetry leaves distinct, and misses further points near the edges by about 1 meV.", "Each mass is that of one parabolic band with as many electrons and the same conductivity or Seebeck coefficient.", "The values without an axis are for grains of all orientations side by side. In so low a symmetry the axes are the conductivity's principal ones, which are found anew at each doping and temperature.", "While one sign of carrier conducts, the coefficient depends on how the relaxation time changes with energy, and not on its length. The second set of values has scattering in proportion to the density of states, which in doped crystals missed measurements by more, nearly always falling short, and sometimes had the wrong sign.", "Doping only moves the Fermi level in the static crystal's bands, which is crude at 10²¹ per cm³. Phonon drag and polarons are left out, and whether the crystal can be so doped or so heated isn't calculated.", "The remaining notes are on the crystal's structure and ground state.", "The gap of a halide in r²SCAN is typically 25 to 35% too narrow, by our tests."], "caution": "Some of these results are doubtful; see the notes after them.", "values": {"net_doping_per_cm3": [1e+18, 1e+19, 1e+20, 1e+21], "seebeck_coefficient_microvolt_per_K": {"300 K": [-539, -342, -160, -49], "600 K": [-638, -441, -249, -105], "900 K": [-705, -507, -313, -145]}, "seebeck_coefficient_with_scattering_by_density_of_states_microvolt_per_K": {"300 K": [-482, -287, -112, 3], "600 K": [-571, -373, -181, -24], "900 K": [-626, -428, -233, -60]}, "seebeck_coefficient_by_axis_microvolt_per_K": {"best conducting": {"300 K": [-543, -346, -165, -66], "600 K": [-658, -461, -271, -141], "900 K": [-740, -543, -349, -184]}, "second": {"300 K": [-536, -339, -156, -38], "600 K": [-624, -426, -233, -76], "900 K": [-676, -477, -282, -106]}, "third": {"300 K": [-537, -340, -157, -30], "600 K": [-625, -427, -234, -57], "900 K": [-670, -472, -275, -82]}}, "conductivity_over_relaxation_time_1e18_per_ohm_m_s": {"300 K": [0.019, 0.18, 1.8, 13], "600 K": [0.016, 0.16, 1.5, 12], "900 K": [0.013, 0.13, 1.2, 10]}, "conductivity_over_relaxation_time_by_axis_1e18_per_ohm_m_s": {"best conducting": {"300 K": [0.021, 0.21, 2.1, 17], "600 K": [0.02, 0.2, 1.9, 18], "900 K": [0.018, 0.18, 1.8, 17]}, "second": {"300 K": [0.02, 0.2, 1.9, 12], "600 K": [0.016, 0.16, 1.5, 10], "900 K": [0.012, 0.12, 1.1, 8.0]}, "third": {"300 K": [0.014, 0.14, 1.4, 8.6], "600 K": [0.012, 0.12, 1.1, 6.9], "900 K": [0.0084, 0.084, 0.8, 5.2]}}, "fermi_level_above_the_conduction_band_bottom_eV": {"300 K": [-0.1, -0.04, 0.04, 0.21], "600 K": [-0.26, -0.14, -0.01, 0.18], "900 K": [-0.45, -0.27, -0.08, 0.14]}, "conductivity_mass_in_electron_masses": {"300 K": [1.5, 1.5, 1.6, 2.2], "600 K": [1.8, 1.8, 1.9, 2.4], "900 K": [2.2, 2.2, 2.3, 2.8]}, "seebeck_mass_in_electron_masses": {"300 K": [1.4, 1.4, 1.4, 1.7], "600 K": [1.5, 1.5, 1.6, 1.9], "900 K": [1.7, 1.7, 1.7, 1.9]}, "highest_power_factor_over_relaxation_time_1e10_W_per_m_K2_s": {"300 K": 4.6, "600 K": 13, "900 K": 21}, "doping_at_that_power_factor_per_cm3": {"300 K": 1e+20, "600 K": 1e+21, "900 K": 1e+21}, "seebeck_coefficient_at_that_power_factor_microvolt_per_K": {"300 K": -139, "600 K": -105, "900 K": -148}, "gap_of_these_bands_eV": 4.23}, "structure": {"cell": {"a": 14.723, "b": 3.677, "c": 5.62, "beta": 109.8}, "sites": [["Y", "4i", 0.3193, 0, 0.3124], ["Sn", "2a", 0, 0, 0], ["F", "4i", 0.1026, 0, 0.4666], ["F", "4i", 0.1841, 0, 0.9604], ["F", "4i", 0.2867, 0, 0.6729], ["F", "4i", 0.4538, 0, 0.2114]], "relaxed_in": "r²SCAN", "starting_structure": "a calculated one from the Alexandria database"}, "ground_state": {"method": "r²SCAN", "program": "dft", "energy_above_hull_meV_per_atom": 60, "magnetic_order": "none"}, "notes_on_the_results": {"notes": ["The bands have a gap of 4.23 eV, against a gap of 4.28 eV without spin–orbit coupling.", "Within 0.3 eV of their bottom, the conduction bands have minima at the zone-boundary point k = (1, 0, 0) (one valley) and at the zone-boundary point k = (0.5, 0.5, 0) (one valley, 0.28 eV higher). Here k is in the reciprocal axes of the conventional cell. Valleys with a barrier of under 15 meV between them count as one.", "The highest power factor is sought among the dopings of 10¹⁷ to 10²¹ per cm³ that give the coefficient the carriers' own sign, and leave the Fermi level within 0.5 eV of the gap. At 600 K it is still rising at one of those limits."]}, "run_times": {"this_property": ["r²SCAN+SOC single point with band energies, 2 runs (11 atoms, 64 k-points): 23 s (bands at 86 k-points) and 27 s (bands at 128 k-points) on 16 vCPUs (Intel Xeon).", "BoltzTraP2, band interpolation and Boltzmann transport (11 atoms, 3 bands, 174 irreducible k-points): 4 s on 4 vCPUs (AMD EPYC).", "BoltzTraP2, band interpolation and search for valleys (11 atoms, 3 bands, 174 irreducible k-points): 3 s on 4 vCPUs (AMD EPYC).", "Together these used 14 vCPU-minutes."]}}